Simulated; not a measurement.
{"formula": "Ca2AgAuSb2", "space_group": "Pm", "property": "Mössbauer parameters", "of": {"nucleus": "197Au"}, "method": {"name": "r²SCAN+rVV10", "program": "dft", "known_error": "Those of linear gold(I) were 11 to 38% too small, and those of square-planar gold(III) up to 1.9 mm/s off, most of all where the measured one is near zero."}, "notes": ["Spin–orbit coupling is left out, which can move the gradients at and beside Au and Sb. In our tests it moved some heavy elements' by next to nothing, and Bi's in Bi₂Se₃ by over half.", "Where the asymmetry is near 1, the signs and Vzz's axis say little.", "The line was fitted to shifts from −1.47 to +2.45 mm/s, so one outside that range may be further off."], "caution": "The crystal's structure or ground state is in some doubt; see the notes after the results.", "values": {"sites": {"Au1": {"isomer_shift_mm_per_s": null, "quadrupole_splitting_mm_per_s": 0.15, "Vzz_1e21_V_per_m2": 1.3, "asymmetry": 0.62, "Vzz_axis": "along c"}, "Au2": {"isomer_shift_mm_per_s": null, "quadrupole_splitting_mm_per_s": 0.11, "Vzz_1e21_V_per_m2": 0.98, "asymmetry": 0.53, "Vzz_axis": "along its bonds to Ca and Sb"}, "Au3": {"isomer_shift_mm_per_s": null, "quadrupole_splitting_mm_per_s": -0.2, "Vzz_1e21_V_per_m2": -1.91, "asymmetry": 0.13, "Vzz_axis": "along its bonds to Ca and Sb"}, "Au4": {"isomer_shift_mm_per_s": null, "quadrupole_splitting_mm_per_s": 0.12, "Vzz_1e21_V_per_m2": 1.02, "asymmetry": 0.9, "Vzz_axis": "along its bonds to Ca and Sb"}}}, "structure": {"cell": {"a": 8.261, "b": 4.768, "c": 15.818, "beta": 100.03}, "sites": [["Ca", "1a", 0, 0, 0], ["Ca", "1a", 0.2485, 0, 0.7498], ["Ca", "1a", 0.4979, 0, 0.4986], ["Ca", "1a", 0.7486, 0, 0.2493], ["Ca", "1b", 0.246, 0.5, 0.2484], ["Ca", "1b", 0.4951, 0.5, 0.9969], ["Ca", "1b", 0.7462, 0.5, 0.7486], ["Ca", "1b", 0.9968, 0.5, 0.4995], ["Ag", "1a", 0.4346, 0, 0.3109], ["Ag", "1a", 0.6842, 0, 0.0609], ["Ag", "1a", 0.9349, 0, 0.8116], ["Ag", "1b", 0.9352, 0.5, 0.312], ["Au", "1a", 0.1867, 0, 0.5631], ["Au", "1b", 0.1866, 0.5, 0.0615], ["Au", "1b", 0.4344, 0.5, 0.8096], ["Au", "1b", 0.6839, 0.5, 0.5624], ["Sb", "1a", 0.1227, 0, 0.3744], ["Sb", "1a", 0.373, 0, 0.1238], ["Sb", "1a", 0.6225, 0, 0.8735], ["Sb", "1a", 0.8726, 0, 0.6239], ["Sb", "1b", 0.1221, 0.5, 0.8739], ["Sb", "1b", 0.3721, 0.5, 0.6237], ["Sb", "1b", 0.6221, 0.5, 0.3736], ["Sb", "1b", 0.8719, 0.5, 0.1237]], "relaxed_in": "r²SCAN+rVV10", "starting_structure": "a calculated one from the Open Quantum Materials Database"}, "ground_state": {"method": "r²SCAN+rVV10", "program": "dft", "energy_above_hull_meV_per_atom": 43, "magnetic_order": "none"}, "notes_on_the_results": {"notes": ["The parameters are for atoms at rest. Velocities are for the γ ray of 77.3 keV. The splitting has the sign of eQVzz, for the ground level's tabulated quadrupole moment Q of +547 mb (Stone, IAEA, INDC(NDS)-0833, 2021). A site's number counts its element's sites in the structure's order.", "At Au1 the isomer shift comes out as +2.85 mm/s.", "At Au2 the isomer shift comes out as +2.79 mm/s.", "At Au3 the isomer shift comes out as +2.87 mm/s.", "At Au4 the isomer shift comes out as +2.88 mm/s.", "By Löwdin's projections in the DFT code, Au1's d orbitals hold 9.67 electrons, and dxy + dx²−y² − (dxz + dyz)/2 − dz² is 0.00, with z along the axis of Vzz; Au3's d orbitals hold 9.66 electrons, and dxy + dx²−y² − (dxz + dyz)/2 − dz² is 0.00, with z along the axis of Vzz; Au4's d orbitals hold 9.67 electrons, and dxy + dx²−y² − (dxz + dyz)/2 − dz² is 0.00, with z along the axis of Vzz. These counts move charge from anions to cations, so they compare only between sites with like neighbours, and to about 0.03 electron. A positive imbalance makes Vzz more positive, but uneven p orbitals, which aren't counted, often outweigh it.", "The isomer shift is against a source in Pt, from the density at the nucleus by a straight line that is fitted to the measured shifts of 12 sites. It misses those by nearly a fifth of their range, so the shift isn't given as a value.", "The remaining notes are on the crystal's structure and ground state.", "The ground state's bands, in r²SCAN+rVV10, touch or overlap only slightly, and that functional can close a real gap."]}, "run_times": {"this_property": ["r²SCAN+rVV10 single point with electric field gradients (24 atoms, 324 k-points): 3.5 min on 16 vCPUs (Intel Xeon).", "r²SCAN+rVV10 single point with electric field gradients on a coarser k-mesh as a check (24 atoms, 162 k-points): 2.2 min on 16 vCPUs (Intel Xeon).", "r²SCAN+rVV10 single point (24 atoms, 162 k-points): 2.1 min on 16 vCPUs (AMD EPYC).", "Together these used 2.1 vCPU-hours."]}}